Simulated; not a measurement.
{"formula": "Li3P7", "space_group": "P2_12_12_1", "property": "phonon spectrum", "method": {"name": "harmonic phonons by finite displacements in r²SCAN", "program": "The DFT code for the forces and phonopy 4.13 for the interpolation, with our own scripts for the force constants and sums", "known_error": "In our tests of r²SCAN on insulators without moments, the highest optical frequency at Γ, without any longitudinal shift, was typically 1.3% from the measured one (91 crystals) and the entropy at 298 K 1.2% (62), with nine in ten within about 6 and 4%, but one soft polar mode was 30% too low."}, "notes": ["The force constants are from frozen waves at 8 distinct wavevectors, on a superlattice that is at least 15 Å across.", "The LO–TO splitting is from Born charges and ε∞ found by perturbation theory with r²SCAN.", "The optical frequencies at Γ are without the shift of the longitudinal modes.", "The sums over the modes are given whether or not the crystal survives to each temperature, and leave out anharmonicity and thermal expansion.", "An instability between the calculated wavevectors could be missed, as could a weak one to a uniform strain.", "The Debye temperature is that of a Debye spectrum with the same mean frequency, and can lie far from the usual one, which rests on the sound waves.", "The dispersion's lines are in the reciprocal axes of the conventional cell, and run from Γ up to the wave that doubles the primitive cell. A point with * is interpolated, which is least sure for the lowest branches, and can make a real mode imaginary. At ζ = 0 the longitudinal modes have their shift for that direction. Only the lowest and the highest modes are listed, and … stands for the rest.", "Wavevectors q are in the reciprocal axes of the conventional cell.", "The remaining notes are on the crystal's structure and ground state.", "The gap in r²SCAN is typically 20 to 30% too narrow, by our tests."], "structure": {"cell": {"a": 7.625, "b": 9.831, "c": 10.536}, "sites": [["Li", "4a", 0.0703, 0.0255, 0.0147], ["Li", "4a", 0.0977, 0.801, 0.8093], ["Li", "4a", 0.1508, 0.6929, 0.3161], ["P", "4a", 0.0334, 0.9298, 0.2343], ["P", "4a", 0.0339, 0.9436, 0.566], ["P", "4a", 0.0945, 0.6334, 0.0048], ["P", "4a", 0.1265, 0.2816, 0.0046], ["P", "4a", 0.1366, 0.0483, 0.3882], ["P", "4a", 0.1841, 0.4287, 0.6178], ["P", "4a", 0.218, 0.3747, 0.1805]], "relaxed_in": "r²SCAN", "starting_structure": "a calculated one from the Materials Project"}, "values": {"has_imaginary_modes": false, "highest_frequency_cm-1": 485, "optical_frequencies_at_gamma_cm-1": [38, 55, 58, 64, 65, 72, 74, 75, 81, 84, 85, 87, 87, 91, 94, 98, 98, 105, 106, 110, 111, 160, 160, 164, 164, 179, 187, 187, 188, 189, 191, 191, 193, 197, 201, 205, 208, 213, 213, 216, 220, 222, 227, 232, 245, 245, 245, 247, 259, 261, 266, 268, 268, 271, 274, 276, 277, 284, 285, 287, 300, 300, 301, 306, 307, 311, 312, 314, 322, 322, 325, 328, 330, 333, 338, 339, 349, 350, 351, 353, 354, 357, 358, 371, 374, 375, 378, 384, 394, 421, 423, 425, 426, 438, 439, 442, 442, 447, 448, 449, 450, 451, 453, 455, 458, 465, 466, 467, 467, 476, 477, 478, 478, 481, 481, 482, 484], "highest_longitudinal_frequency_at_gamma_cm-1": 485, "frequencies_at_zone_boundary_cm-1": {"q = (0, 0, 1/2)": [37, 37, 40, 40, 48, 48, 65, 65, 74, 74, 79, 79, 82, 82, 86, 86, 96, 96, 98, 98, 100, 100, 104, 104, 159, 159, 166, 166, 180, 180, 189, 189, 190, 190, 199, 199, 202, 202, 207, 207, 210, 210, 223, 223, 226, 226, 235, 235, 246, 246, 254, 254, 259, 259, 269, 269, 273, 273, 284, 284, 290, 290, 294, 294, 296, 296, 306, 306, 312, 312, 319, 319, 323, 323, 329, 329, 337, 337, 347, 347, 351, 351, 354, 354, 356, 356, 374, 374, 377, 377, 389, 389, 422, 422, 426, 426, 438, 438, 442, 442, 447, 447, 450, 450, 452, 452, 455, 455, 466, 466, 467, 467, 477, 477, 478, 478, 481, 481, 483, 483], "q = (0, 1/2, 0)": [39, 39, 47, 47, 49, 49, 60, 60, 71, 71, 75, 75, 78, 78, 86, 86, 92, 92, 99, 99, 104, 104, 108, 108, 163, 163, 165, 165, 182, 182, 186, 186, 190, 190, 194, 194, 197, 197, 205, 205, 211, 211, 220, 220, 229, 229, 239, 239, 245, 245, 257, 257, 263, 263, 266, 266, 276, 276, 278, 278, 286, 286, 294, 294, 302, 302, 307, 307, 310, 310, 316, 316, 327, 327, 330, 330, 343, 343, 345, 345, 351, 351, 353, 353, 359, 359, 371, 371, 379, 379, 390, 390, 423, 423, 425, 425, 439, 439, 442, 442, 448, 448, 450, 450, 452, 452, 456, 456, 465, 465, 468, 468, 477, 477, 478, 478, 481, 481, 483, 483], "q = (0, 1/2, 1/2)": [43, 43, 47, 47, 62, 62, 63, 63, 69, 69, 80, 80, 81, 81, 86, 86, 90, 90, 95, 95, 96, 96, 104, 104, 160, 160, 166, 166, 182, 182, 184, 184, 194, 194, 196, 196, 201, 201, 201, 201, 216, 216, 217, 217, 229, 229, 231, 231, 249, 249, 252, 252, 266, 266, 269, 269, 278, 278, 283, 283, 287, 287, 290, 290, 298, 298, 303, 303, 309, 309, 313, 313, 326, 326, 331, 331, 341, 341, 347, 347, 352, 352, 353, 353, 360, 360, 371, 371, 379, 379, 390, 390, 424, 424, 424, 424, 439, 439, 442, 442, 448, 448, 450, 450, 453, 453, 455, 455, 465, 465, 467, 467, 477, 477, 477, 477, 482, 482, 482, 482], "q = (1/2, 1/2, 0)": [44, 44, 49, 49, 64, 64, 70, 70, 78, 78, 84, 84, 90, 90, 92, 92, 96, 96, 99, 99, 104, 104, 108, 108, 160, 160, 161, 161, 185, 185, 187, 187, 188, 188, 189, 189, 198, 198, 207, 207, 216, 216, 222, 222, 226, 226, 231, 231, 250, 250, 252, 252, 265, 265, 269, 269, 271, 271, 276, 276, 277, 277, 291, 291, 304, 304, 308, 308, 314, 314, 321, 321, 324, 324, 330, 330, 341, 341, 348, 348, 354, 354, 356, 356, 362, 362, 363, 363, 380, 380, 383, 383, 423, 423, 426, 426, 440, 440, 441, 441, 448, 448, 448, 448, 455, 455, 455, 455, 466, 466, 468, 468, 476, 476, 478, 478, 481, 481, 482, 482], "q = (1/2, 0, 0)": [44, 44, 55, 55, 57, 57, 76, 76, 79, 79, 82, 82, 89, 89, 95, 95, 96, 96, 99, 99, 104, 104, 109, 109, 157, 157, 161, 161, 184, 184, 188, 188, 189, 189, 191, 191, 201, 201, 209, 209, 212, 212, 215, 215, 229, 229, 239, 239, 249, 249, 253, 253, 257, 257, 261, 261, 266, 266, 282, 282, 286, 286, 294, 294, 306, 306, 307, 307, 315, 315, 322, 322, 326, 326, 330, 330, 338, 338, 348, 348, 351, 351, 355, 355, 359, 359, 364, 364, 369, 369, 392, 392, 422, 422, 425, 425, 439, 439, 441, 441, 448, 448, 449, 449, 454, 454, 455, 455, 466, 466, 468, 468, 476, 476, 478, 478, 481, 481, 482, 482], "q = (1/2, 0, 1/2)": [50, 50, 57, 57, 63, 63, 73, 73, 82, 82, 84, 84, 87, 87, 87, 87, 96, 96, 98, 98, 103, 103, 108, 108, 156, 156, 159, 159, 185, 185, 189, 189, 191, 191, 195, 195, 201, 201, 202, 202, 213, 213, 214, 214, 231, 231, 240, 240, 250, 250, 253, 253, 259, 259, 260, 260, 270, 270, 271, 271, 290, 290, 293, 293, 306, 306, 313, 313, 316, 316, 320, 320, 326, 326, 328, 328, 340, 340, 341, 341, 352, 352, 354, 354, 362, 362, 363, 363, 371, 371, 392, 392, 423, 423, 425, 425, 440, 440, 441, 441, 448, 448, 449, 449, 453, 453, 456, 456, 467, 467, 468, 468, 477, 477, 477, 477, 482, 482, 482, 482], "q = (1/2, 1/2, 1/2)": [54, 54, 54, 54, 68, 68, 68, 68, 80, 80, 80, 80, 89, 89, 89, 89, 94, 94, 94, 94, 106, 106, 106, 106, 160, 160, 160, 160, 185, 185, 185, 185, 193, 193, 193, 193, 200, 200, 200, 200, 219, 219, 219, 219, 236, 236, 236, 236, 247, 247, 247, 247, 262, 262, 262, 262, 273, 273, 273, 273, 285, 285, 285, 285, 307, 307, 307, 307, 315, 315, 315, 315, 329, 329, 329, 329, 345, 345, 345, 345, 355, 355, 355, 355, 363, 363, 363, 363, 381, 381, 381, 381, 425, 425, 425, 425, 440, 440, 440, 440, 449, 449, 449, 449, 455, 455, 455, 455, 468, 468, 468, 468, 477, 477, 477, 477, 482, 482, 482, 482]}, "dispersion_cm-1": {"(ζ, 0, 0)": {"ζ = 0": [0, 0, 0, 39, 55, 58, 64, 65, 72, 74, 75, 81, 84, 85, 87, 87, 91, "…", 478, 478, 481, 481, 482, 485], "ζ = 1/4*": [25, 32, 45, 49, 57, 60, 70, 70, 76, 77, 79, 83, 84, 87, 90, "…", 478, 481, 481, 482, 484], "ζ = 1/2": [44, 44, 55, 55, 57, 57, 76, 76, 79, 79, 82, 82, 89, 89, 95, 95, 96, 96, 99, 99, 104, 104, 109, 109, 157, 157, 161, 161, 184, 184, "…", 468, 468, 476, 476, 478, 478, 481, 481, 483, 483]}, "(0, ζ, 0)": {"ζ = 0": [0, 0, 0, 38, 55, 58, 64, 65, 72, 74, 75, 81, 84, 85, 87, 87, 91, "…", 478, 479, 481, 481, 482, 484], "ζ = 1/4*": [21, 25, 36, 41, 53, 60, 61, 61, 67, 70, 76, 79, 83, 83, 85, "…", 478, 479, 481, 481, 483, 484], "ζ = 1/2": [39, 39, 47, 47, 49, 49, 60, 60, 71, 71, 75, 75, 78, 78, 86, 86, 92, 92, 99, 99, 104, 104, 108, 108, 163, 163, 165, 165, 182, 182, "…", 468, 468, 477, 477, 478, 478, 481, 481, 483, 483]}, "(0, 0, ζ)": {"ζ = 0": [0, 0, 0, 38, 55, 58, 64, 65, 72, 74, 75, 81, 84, 85, 87, 87, 91, "…", 478, 481, 481, 482, 484], "ζ = 1/4*": [20, 20, 33, 41, 53, 55, 61, 67, 69, 74, 79, 79, 84, 85, 86, "…", 478, 481, 482, 482, 484], "ζ = 1/2": [37, 37, 40, 40, 48, 48, 65, 65, 73, 73, 79, 79, 82, 82, 86, 86, 96, 96, 98, 98, 100, 100, 104, 104, 159, 159, 166, 166, 180, 180, "…", 467, 467, 477, 477, 478, 478, 481, 481, 483, 483]}}, "density_of_states": {"bin_width_cm-1": 25, "percent_of_modes": [0, 2, 5, 10, 3, 0, 3, 8, 6, 5, 7, 5, 7, 6, 7, 3, 2, 8, 7, 7]}, "mean_frequency_cm-1": 278, "mean_frequency_by_element_cm-1": {"Li": 264, "P": 283}, "debye_temperature_of_the_mean_frequency_K": 532, "widest_gap_cm-1": 44, "branch_groups": [{"branches": 24, "range_cm-1": [0, 112], "kinetic_energy_percent": {"P": 94}}, {"branches": 4, "range_cm-1": [156, 167], "kinetic_energy_percent": {"Li": 73, "P": 27}}, {"branches": 64, "range_cm-1": [179, 396], "kinetic_energy_percent": {"P": 52, "Li": 48}}, {"branches": 4, "range_cm-1": [421, 426], "kinetic_energy_percent": {"P": 92}}, {"branches": 12, "range_cm-1": [438, 458], "kinetic_energy_percent": {"P": 97}}, {"branches": 4, "range_cm-1": [465, 470], "kinetic_energy_percent": {"P": 98}}, {"branches": 8, "range_cm-1": [476, 485], "kinetic_energy_percent": {"P": 98}}], "zero_point_energy_meV_per_atom": 51.6, "vibrational_free_energy_meV_per_atom": {"50 K": 51, "100 K": 49, "200 K": 37, "298 K": 16, "600 K": -86, "1000 K": -279}, "vibrational_entropy_J_per_K_mol_atoms": {"50 K": 2.3, "100 K": 6.7, "200 K": 16.2, "298 K": 24.0, "600 K": 39.9, "1000 K": 52.3}, "isochoric_heat_capacity_J_per_K_mol_atoms": {"50 K": 4.0, "100 K": 9.6, "200 K": 17.7, "298 K": 21.0, "600 K": 23.9, "1000 K": 24.5}, "isochoric_specific_heat_at_298_K_J_per_g_K": 0.886, "mean_on_site_force_constant_N_per_m": {"Li": 31, "P": 188}, "rms_displacement_along_one_axis_at_298_K_Å": {"Li": 0.173, "P": 0.13}, "rms_displacement_along_one_axis_at_0_K_Å": {"Li": 0.103, "P": 0.057}, "rms_displacement_by_axis_at_298_K_Å": {"Li": {"a": 0.173, "b": 0.172, "c": 0.174}, "P": {"a": 0.125, "b": 0.131, "c": 0.134}}}, "ground_state": {"method": "r²SCAN", "program": "dft", "energy_above_hull_meV_per_atom": 3, "magnetic_order": "none"}, "notes_on_the_results": {"notes": ["The zone's boundary is listed only where a wave doubles the cell. The softest mode there has 93% of its kinetic energy on P, and moves the atoms mostly along a. P moves furthest."]}, "run_times": {"this_property": ["r²SCAN single point, 271 runs: from 11 s (40 atoms, 32 k-points) to 70 s (80 atoms, 16 k-points) on 16 vCPUs, summing to 2.4 h.", "r²SCAN DFPT permittivity and Born charges with their ground state (40 atoms, 24 k-points, further k-points of its own for the field's response): 64 s on 16 vCPUs (AMD EPYC).", "phonopy, phonon spectrum and thermal properties from given force constants (40 atoms): 8 s on 4 vCPUs (AMD EPYC).", "phonopy, phonon density of states from given force constants (40 atoms): 3 s on 4 vCPUs (AMD EPYC).", "phonopy, phonon dispersion from given force constants (40 atoms): 2 s on 4 vCPUs (AMD EPYC).", "Together these used 38 vCPU-hours."]}}